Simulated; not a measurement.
{"formula": "Cs2HgCl4", "space_group": "Pnma", "property": "orbital make-up of the electronic states", "method": {"name": "r²SCAN+rVV10, with Löwdin's projections of the states", "program": "our DFT code", "known_error": "In our tests on 61 crystals, our DFT code and VASP agreed within 0.05 eV on a centre and 1 point on a share nine times in ten, but another choice of orbitals often changes a share by 10 to 60% of itself, and typically moves a centre by 0.1 eV, or by 0.3 for an early metal's d and 0.7 for a metal's p."}, "notes": ["Our DFT code projects the states on free atoms' orbitals, made orthogonal by Löwdin's method, and our own script averages over energy, so counts and shares are approximate.", "A shell's centre is the mean energy of the middle 80% of its filled states, over all its element's atoms, and its marks are the means around their 10% and 90% points. Its count includes its share of the bonds, so a formally empty shell has one too.", "Energies are from the valence-band top, and states are counted down to −17 eV. A shell may have gaps between its marks, so its centre is a mean and needn't be a level. Weight in a distant band can pull a mark far out, and the centre too.", "The shares of the highest filled and the lowest empty state are means over any states that are degenerate with them. Those within 0.3 eV can differ, since a flatter band nearby can outweigh that state.", "The empty d shell of Cs isn't projected on, so the other atoms' shares take in part of that weight.", "These states are calculated without spin–orbit coupling, which would split Cs 5p and Hg 5d.", "The remaining notes are on the crystal's structure and ground state.", "The gap of a halide in r²SCAN+rVV10 is typically 25 to 35% too narrow, by our tests."], "caution": "Some of these results are doubtful; see the notes after them.", "structure": {"cell": {"a": 9.869, "b": 7.432, "c": 13.136}, "sites": [["Cs", "4c", 0.0186, 0.25, 0.1713], ["Cs", "4c", 0.3849, 0.25, 0.9145], ["Hg", "4c", 0.2877, 0.25, 0.577], ["Cl", "4c", 0.0351, 0.25, 0.9024], ["Cl", "4c", 0.1777, 0.25, 0.4036], ["Cl", "8d", 0.1729, 0.5171, 0.6544]], "relaxed_in": "r²SCAN+rVV10", "starting_structure": "a calculated one from the Materials Project"}, "values": {"filled_shells": {"Cs 5p": {"electrons_per_atom": 6.0, "centre_eV": -6.27, "lower_mark_eV": -6.5, "upper_mark_eV": -5.8}, "Hg 5d": {"electrons_per_atom": 10.0, "centre_eV": -5.2, "lower_mark_eV": -5.5, "upper_mark_eV": -3.1}, "Cl 3p": {"electrons_per_atom": 5.7, "centre_eV": -1.14, "lower_mark_eV": -3.3, "upper_mark_eV": -0.4}}, "shares_within_0.3_eV_of_the_valence_band_top_percent": {"Cl 3p": 90, "Hg 5d": 8, "the rest": 2}, "shares_within_0.3_eV_of_the_conduction_band_bottom_percent": {"Cl 3p": 29, "the rest": 71}, "shares_of_the_highest_filled_state_percent": {"Cl 3p": 91, "Hg 5d": 8, "the rest": 1}, "shares_of_the_lowest_empty_state_percent": {"Cl 3p": 25, "the rest": 75}}, "ground_state": {"method": "r²SCAN+rVV10", "program": "our DFT code", "energy_above_hull_meV_per_atom": 17, "magnetic_order": "none"}, "notes_on_the_results": {"notes": ["The highest energy at which Cs 5p holds most of the states is −6.05 eV, and the next band begins 0.60 eV above that.", "The rest of the states lies in shells that aren't named, such as most elements' outer s, or in no orbital, as between the atoms. At the conduction-band bottom it is so large that the named shells are a poor description. Most metals' empty p shells aren't projected on, so their neighbours' counts and shares take in part of that weight.", "The remaining notes are on the crystal's structure and ground state.", "The crystal's relaxation began in space group P2_12_12_1 with 28 atoms in the primitive cell, and ended within 0.03 Å of the higher symmetry of space group Pnma.", "The crystal lies 17 meV per atom above another structure of this formula, one built by analogy with a form of Cs₂CdCl₄, in space group I4/mmm."]}, "run_times": {"this_property": ["Our DFT code, r²SCAN+rVV10 single point with density of states (28 atoms, 36 k-points, 240-point k-mesh for the density of states): 2.7 min on 16 vCPUs (AMD EPYC)."]}}